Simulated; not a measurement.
{"step": "RuOF4* → RuOF3* + F*", "covered_by": "Zn*, 16 in the cell, or 15.7 a nm²", "face": "Ru(0001)", "about": "Part of a network of reactions for the thermal atomic layer deposition of Ru on itself. The slab was cut from the crystal at rev-vdW-DF2's lattice (a = 2.711, c = 4.276 Å), and is 6.4 Å thick, with its lowest 50% of atoms held. In rev-vdW-DF2's tests of this slab with Cl, CO and an adatom, a finer k-mesh than the energies' moved an energy of adsorption by up to 0.01 eV (0.5%), a wider cell (where the site was the same) by 0.01 eV (0.6%), and more held layers by 0.07 eV (3.3%), where the percentages are of those energies' mean size.", "method": "Plane-wave PAW DFT in our DFT code. rev-vdW-DF2 made the structures and vibrations, from starts that learned potentials proposed, and r²SCAN+rVV10, optB88-vdW and RPBE are single points on those structures. optB88-vdW is close kin to rev-vdW-DF2, so their agreement shows little. RPBE has no dispersion, so it binds large fragments too weakly, to the slab and to each other. A star marks what is adsorbed. Energies are electronic, with no zero-point energy unless they say so. PET-MAD ran with D3 dispersion. The slab is Ru64, with its lowest 32 atoms held, in a cell of 1.02 nm² by 25 Å, with a dipole correction. Its k-mesh is 2×2 shifted for structures and 3×3 shifted for energies, which are extrapolated from a Gaussian smearing of 0.2 eV. Each energy had a search for lower electronic states. rev-vdW-DF2's also tested for a magnet, and the other methods have spin only where it found one. In a bond or a structure the slab's atoms are marked (s) and the layer's (l), and z is from the slab's highest atom under the layer alone. Atoms count as bonded within 1.22 times the sum of their covalent radii plus 0.1 Å, and hollows of different stacking aren't told apart. Wavenumbers are with the slab held still, so by the reduced mass the stretch of a bond to one of its atoms is too low, by up to about half where that atom is much the lighter. The layer is held still too, so the stretch of a heavy atom's bond to one of its light atoms can be several times too low. The layer serves as the surface. Its atoms stay near their places in the lowest arrangement found in which all touch the slab, and none of the slab's moves by over about 1.8 Å. Each energy is taken against that layer alone. Whatever the equation names is added to the whole layer. Whether such a layer would form, or last at a process's temperature, isn't tested here. Each reactant and product is at its lowest found, in a cell of its own with the whole layer.", "the_layer_alone_in_rev-vdW-DF2": {"copies_by_their_bonds": {"Zn to 3 Ru": 16}, "contacts_of_bonding_length_between_copies": {"Zn–Zn": 48}}, "search": "The learned potential PET-MAD began 18 scans and 40 guesses with the bonds half made, and refined the lowest. Another search began from a low pose of RuOF4* that DFT had relaxed, and DFT also tried pulling that apart. DFT tried only the lowest few paths, and a lower one may exist. Moves between sites are taken to be faster than the step.", "known_errors": ["Against 15 barriers of small molecules on Ru, Rh, Ir and NiAl, derived from measurements (three are those of functionals that match molecular beams, one of them RPBE), the mean absolute error was 0.41 eV (46% of the mean size) in rev-vdW-DF2, 0.50 (55%) in r²SCAN+rVV10, 0.35 (39%) in optB88-vdW and 0.16 (18%) in RPBE. On average rev-vdW-DF2 put the 7 from the gas 0.56 eV (77%) too low, the 5 splittings on the surface 0.29 eV (31%) too low and the 3 recombinations 0.28 eV (22%) too high. In rev-vdW-DF2, 29 differences between them of over 0.2 eV (0.87 on average) were 58% off, and 86% had the right sign. So rev-vdW-DF2 missed our pass mark (0.2 eV and 25%, with differences under 50% off and 85% right in sign). RPBE met it. Trends between faces are barely tested. No measured case had a halogen, a precursor or a large ligand, or was on Mo or a silicide.", "In all 26 whole reactions that were checked against tabulated enthalpies (of metal halides, carbonyls and RuO₄), all four methods put the way from the gaseous precursor to the film too far uphill, by a mean 1.6 to 1.9 eV a molecule (47% to 57% of the mean size). Their spread doesn't show this error, and how it's shared among the steps is unknown.", "That check is of clean faces. Among spectators only two values were checked, water's binding among O on Ru and CO's barrier to burning among O on Rh (with 0.44 of a layer, against the measured 0.5), and the mean absolute error was 0.18 eV (20% of the mean size) in rev-vdW-DF2, 0.33 (37%) in r²SCAN+rVV10, 0.18 (21%) in optB88-vdW and 0.27 (30%) in RPBE. These are too few for a pass.", "A lower arrangement may exist. A fragment that is no step's reactant has seldom had such a start.", "Of 161 random states and tops on covered faces, a search twice as long from another seed found one lower by over 0.1 eV for 29 (18%), by 1.12 eV at most, and only a higher one for 25. It found one for 1 of the 2 that had none.", "In 14 random cases with no spin in the narrower cells, VASP's r²SCAN+rVV10 gave the saddles' heights over their two ends within 0.008 eV of this program's on average (1.0% of their mean size), and 0.04 eV at worst."], "outcome": "The top is a saddle that was converged on DFT's forces, with a negative curvature along its mode. DFT relaxations from its two sides gave the structures before and after it. Those could stop at 0.05 eV/Å, so either may be a shelf and no true minimum.", "top_above_the_reactants_eV": {"covered": {"rev-vdW-DF2": 0.44, "r²SCAN+rVV10": 0.23, "optB88-vdW": 0.44, "RPBE": 0.95, "range": "0.72 eV, 140% of their mean size (0.21 eV without RPBE)"}, "clean": {"rev-vdW-DF2": 0.25, "r²SCAN+rVV10": 0.31, "optB88-vdW": 0.24, "RPBE": 0.14}}, "top_above_the_free_molecule_eV": {"covered": {"rev-vdW-DF2": -2.36, "r²SCAN+rVV10": -3.49, "optB88-vdW": -2.61, "RPBE": -0.69, "range": "2.80 eV, 122% of their mean size (1.13 eV without RPBE)", "signs": "agree"}, "clean": {"rev-vdW-DF2": -4.36, "r²SCAN+rVV10": -5.1, "optB88-vdW": -4.45, "RPBE": -2.84}}, "rise_of_the_top_from_the_clean_face_eV": {"rev-vdW-DF2": 2.0, "r²SCAN+rVV10": 1.61, "optB88-vdW": 1.84, "RPBE": 2.15, "range": "0.54 eV, 28% of their mean size (0.39 eV without RPBE)", "signs": "agree"}, "rates": {"about": "By transition-state theory, at kT/h over the highest in free energy of the top and the two sides, with no tunnelling, diffusion or count of equivalent paths. Where two fragments meet, a constant is per site, and is to be multiplied by both coverages. The adsorbate's atoms vibrate harmonically on a rigid slab, with imaginary modes and those under 50 cm⁻¹ raised to that, which understates the entropy of what is loosely bound. They leave out the layer's own vibrations and the entropy of its arrangements. The products apart have no energy here, so no rise to them is counted.", "°C": [200, 300, 400], "forward": {"rev-vdW-DF2_zero_point_change_to_the_top_eV": -0.04, "rev-vdW-DF2_prefactor_over_the_top_at_300_°C_per_s": "1.2e+12", "log10_rate_constant_per_s": {"rev-vdW-DF2": [7.8, 8.5, 9.1], "r²SCAN+rVV10": [10.0, 10.4, 10.7], "optB88-vdW": [7.7, 8.5, 9.1], "RPBE": [2.4, 4.1, 5.3], "range": [7.6, 6.3, 5.4], "range_without_RPBE": [2.3, 1.9, 1.6]}}, "from_the_gas": {"about": "Of an ideal gas that is trapped at every collision, and then either leaves or takes this step, on 15 sites a nm².", "collisions_per_site_and_s_at_10_Pa": [5800.0, 5300.0, 4900.0], "log10_chance_per_collision": {"rev-vdW-DF2": [0.0, 0.0, 0.0], "r²SCAN+rVV10": [0.0, 0.0, 0.0], "optB88-vdW": [0.0, 0.0, 0.0], "RPBE": [0.0, 0.0, 0.0], "range": [0.0, 0.0, 0.0], "range_without_RPBE": [0.0, 0.0, 0.0]}}}, "in_rev-vdW-DF2": {"apart": {"RuOF4*": "F to 1 Zn (×2); O to 3 Zn"}, "along_the_path": {"before": {"eV_against_the_top_on_the_structures_mesh": -0.04, "parting_Ru1–F2_Å": 2.03, "bonded": "Ru to 1 Zn; F to 1 Zn (×4); O to 3 Zn"}, "top": {"eV_against_the_top_on_the_structures_mesh": 0.0, "parting_Ru1–F2_Å": 2.1, "bonded": "Ru to 1 Zn; F to 1 Zn (×4); O to 2 Zn"}, "after": {"eV_against_the_top_on_the_structures_mesh": -1.26, "parting_Ru1–F2_Å": 4.44, "bonded": "Ru to 1 Zn; F to 3 Zn; F to 1 Zn (×2); O to 2 Zn"}}, "at_the_top": {"bonds_to_the_slab_Å": {"Ru1–Zn(l)": [2.33], "F2–Zn(l)": [2.04], "F3–Zn(l)": [2.04], "F4–Zn(l)": [2.05], "F5–Zn(l)": [2.06], "O6–Zn(l)": [2.07, 2.07]}, "own_bonds_Å": {"Ru1–F2": 2.1, "Ru1–F3": 2.09, "Ru1–F4": 2.11, "Ru1–F5": 2.1, "Ru1–O6": 1.89}, "bader_charge_e": -2.23, "bader_charges_e": {"Ru1": 1.3, "F2": -0.65, "F3": -0.65, "F4": -0.66, "F5": -0.66, "O6": -0.91}, "work_function_eV": {"the_layer_alone": 4.74, "with_it": 5.54}, "moment_of_the_cell_μB": 0.69, "wavenumbers_cm-1": "348i 60 61 76 168 173 194 209 233 253 270 292 310 341 354 372 421 459", "structure_Å": "Ru1 0.00 0.00 4.16; F2 2.09 -0.18 4.15; F3 0.89 1.89 4.15; F4 -1.46 1.52 4.10; F5 0.58 -2.02 4.11; O6 -1.59 -0.91 3.70; Zn(l) 0.08 0.06 1.84; Zn(l) 2.79 0.00 2.25; Zn(l) 1.38 2.43 2.24; Zn(l) -1.43 2.39 2.24; Zn(l) 1.34 -2.41 2.24; Zn(l) -2.78 -0.02 2.27; Zn(l) -1.42 -2.39 2.26"}}, "notes": ["RuOF4* is bound differently on the clean face (Ru to 3 Ru; F to 1 Ru (×3); O to 2 Ru), so the two faces' values are of unlike states.", "RuOF4* is taken as it lands from the gas, with no full bond from its Ru to the slab. A form with one may be much lower, and may be the one in which it lands on another face."], "doubts": ["Some of these results are doubtful; see the notes after them."], "notes_on_the_results": {"doubts": ["In rev-vdW-DF2 2 of 5 starts of RuOF4* didn't stay as they were. The lowest of those became RuOF3* + F*, 0.78 eV below the given state, which may be short-lived."]}, "run_times": ["a search for a fragment's layers with the learned potential PET-MAD (82 atoms): 614 s on 16 vCPUs (AMD EPYC).", "anneals by molecular dynamics, and relaxations with a learned potential, and not DFT (80 atoms): 106 s on one shared H100.", "relaxations with a learned potential, and not DFT (80 atoms): 1 s on one shared H100.", "rev-vdW-DF2 relaxation of a slab in our DFT code, 3 runs (80 atoms): 33 to 83 s each on 16 vCPUs (AMD EPYC, Intel Xeon).", "rev-vdW-DF2 single point on a slab in our DFT code, with a search for lower electronic states, 4 runs (80 to 86 atoms): 26 to 571 s each on 16 vCPUs (AMD EPYC, Intel Xeon).", "a search for a fragment's poses with the learned potential PET-MAD (86 atoms): 1,151 s on 16 vCPUs (Intel Xeon).", "a search for a step's saddles with the learned potential PET-MAD, 2 runs (86 atoms): 713 to 919 s each on 16 vCPUs (AMD EPYC, Intel Xeon).", "rev-vdW-DF2 search for a saddle and its ends in our DFT code, with the learned potential PET-MAD choosing the steps, 3 runs (86 atoms): 6,905 to 7,599 s each on 16 vCPUs (AMD EPYC).", "r²SCAN+rVV10 single point on a slab in our DFT code, with a search for lower electronic states, 2 runs (80 to 86 atoms): 198 to 3,960 s each on 16 vCPUs (Intel Xeon).", "optB88-vdW single point on a slab in our DFT code, with a search for lower electronic states, 2 runs (80 to 86 atoms): 58 to 466 s each on 16 vCPUs (AMD EPYC).", "RPBE single point on a slab in our DFT code, with a search for lower electronic states, 2 runs (80 to 86 atoms): 85 to 1,030 s each on 16 vCPUs (Intel Xeon).", "rev-vdW-DF2 force constants of an adsorbate by finite differences in our DFT code (86 atoms): 1,309 s on 16 vCPUs (AMD EPYC)."]}